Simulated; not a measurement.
{"formula": "Na2LiAcBr6", "space_group": "R3", "property": "refractive index and optical absorption", "method": {"name": "r²SCAN+rVV10 by independent particles, moved to HSE06's gap, without excitons, local fields, phonons or spin–orbit coupling", "program": "dft", "known_error": "In our tests on 54 crystals with direct gaps over 1.2 eV, it missed the refractive index measured below the gap by 3% on average, while Abbe numbers were about a quarter too high, and absorption near the edge was often only half the measured."}, "notes": ["The onsets rest on HSE06's gap, which is too narrow in such halides, and leave out excitons, which lower a real edge and so take back part of that error. In our tests on five, that gap lay from 1.5 eV under the measured edge of absorption to 0.3 above it.", "The remaining notes are on the crystal's structure and ground state.", "The gap of a halide in r²SCAN+rVV10 is typically 25 to 35% too narrow, by our tests.", "With spin–orbit coupling a gap in r²SCAN+rVV10 is usually too narrow, so it needn't be nearer the real one than the gap without."], "caution": "Some of these results are doubtful; see the notes after them.", "structure": {"cell": {"a": 7.334, "c": 19.851}, "sites": [["Na", "3a", 0, 0, 0], ["Na", "3a", 0, 0, 0.4973], ["Li", "3a", 0, 0, 0.6965], ["Ac", "3a", 0, 0, 0.196], ["Br", "9b", 0.0224, 0.6835, 0.7633], ["Br", "9b", 0.0343, 0.3748, 0.2691]], "relaxed_in": "r²SCAN+rVV10", "starting_structure": "a calculated one from the Alexandria database"}, "values": {"refractive_index_at_long_wavelengths": 1.77, "electronic_permittivity": 3.13, "refractive_index_at_589_nm": 1.8, "birefringence_at_long_wavelengths": 0.006, "birefringence_at_589_nm": 0.007, "abbe_number": 33, "onset_of_direct_absorption_at_1_per_μm_eV": 5.83, "onset_above_band_gap_eV": 0.05, "onset_of_direct_absorption_at_10_per_μm_eV": 6.15, "direct_absorption_at_589_nm_per_μm": 0, "efficiency_of_an_ideal_solar_cell_0.5_μm_thick_by_direct_absorption_percent": 0.0}, "ground_state": {"method": "r²SCAN+rVV10", "program": "dft", "energy_above_hull_meV_per_atom": 83, "magnetic_order": "none"}, "notes_on_the_results": {"notes": ["Every transition is moved up by 0.55 eV, which makes the least direct gap 5.78 eV, as in HSE06. That is also its band gap.", "The transition across r²SCAN+rVV10's least direct gap, at Γ, is allowed: its Kane energy 2|p|²/m is 2.78 eV, as a mean over polarisations (0.00 across c and 8.3 along c). Another strong transition lies only 0.06 eV higher, and isn't counted.", "The polarisations' onsets lie close together: their spread, from where one reaches 1 per μm to where all do, is 0.05 eV.", "Up to 13 eV, the mean ε₂, smoothed by 0.1 eV, has peaks of 4.8 at 6.6 eV and 5.3 at 8.4 eV.", "Spin–orbit coupling, which is left out, narrows the least direct gap by 0.17 eV, and may move the onsets by as much."]}, "run_times": {"this_property": ["HSE06 single point with band energies (10 atoms, 16 k-points, bands at 3 k-points): 31 s on 16 vCPUs (Intel Xeon).", "r²SCAN+rVV10 single point with independent-particle optics, 2 runs (10 atoms, 4×4×4 k-mesh): 41 s (1 k-point for the optics, 42 empty bands) and 10 min (67 empty bands, k·p interpolation between the k-points) on 4 vCPUs (Intel Xeon).", "Together these used 51 vCPU-minutes."]}}